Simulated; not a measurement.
{"formula": "Ca3P2", "space_group": "C2/m", "property": "Seebeck coefficient against doping and temperature", "of": {"carriers": "electrons"}, "method": {"name": "Boltzmann equation at a constant relaxation time, on r²SCAN's bands with spin–orbit coupling and without rVV10", "program": "The DFT code and BoltzTraP2 26.3.1", "known_error": "In our only tests with gaps over 1 eV in r²SCAN, on three oxides and TiCoSb, whose gaps reach 2.2 eV, it fell short of all 14 measured coefficients, typically by a third. Our checks add no k-points between the lines that a note describes, so a value can occasionally be off by several times what they show, above all where many bands cross near an edge, as in a supercell."}, "notes": ["Each mass is that of one parabolic band with as many electrons and the same conductivity or Seebeck coefficient.", "The values without an axis are for grains of all orientations side by side. In so low a symmetry the axes are the conductivity's principal ones, which are found anew at each doping and temperature.", "While one sign of carrier conducts, the coefficient depends on how the relaxation time changes with energy, and not on its length. The second set of values has scattering in proportion to the density of states, which in doped crystals missed measurements by more, nearly always falling short, and sometimes had the wrong sign.", "Doping only moves the Fermi level in the static crystal's bands, which is crude at 10²¹ per cm³. Phonon drag and polarons are left out, and whether the crystal can be so doped or so heated isn't calculated.", "The remaining notes are on the crystal's structure and ground state.", "The gap in r²SCAN+rVV10 is typically 20 to 30% too narrow, by our tests."], "caution": "Some of these results are doubtful; see the notes after them.", "structure": {"cell": {"a": 16.991, "b": 4.459, "c": 10.763, "beta": 98.31}, "sites": [["Ca", "2a", 0, 0, 0], ["Ca", "4i", 0.0278, 0, 0.6596], ["Ca", "4i", 0.2945, 0, 0.3728], ["Ca", "4i", 0.3265, 0, 0.0271], ["Ca", "4i", 0.3705, 0, 0.712], ["P", "4i", 0.1395, 0, 0.4831], ["P", "4i", 0.182, 0, 0.1369], ["P", "4i", 0.4666, 0, 0.186]], "relaxed_in": "r²SCAN+rVV10", "starting_structure": "a calculated one from the Open Quantum Materials Database"}, "values": {"net_doping_per_cm3": [1e+18, 1e+19, 1e+20, 1e+21], "seebeck_coefficient_microvolt_per_K": {"300 K": [-668, -470, -275, -99], "600 K": [-743, -545, -347, -155], "900 K": [-778, -580, -382, -185]}, "seebeck_coefficient_with_scattering_by_density_of_states_microvolt_per_K": {"300 K": [-608, -411, -226, -73], "600 K": [-708, -510, -314, -132], "900 K": [-754, -555, -358, -167]}, "seebeck_coefficient_by_axis_microvolt_per_K": {"best conducting": {"300 K": [-678, -480, -284, -100], "600 K": [-744, -546, -347, -152], "900 K": [-775, -577, -378, -180]}, "second": {"300 K": [-653, -455, -262, -89], "600 K": [-731, -533, -336, -146], "900 K": [-769, -570, -372, -177]}, "third": {"300 K": [-665, -468, -277, -123], "600 K": [-773, -575, -378, -191], "900 K": [-813, -614, -416, -219]}}, "conductivity_over_relaxation_time_1e18_per_ohm_m_s": {"300 K": [0.017, 0.17, 1.7, 15], "600 K": [0.015, 0.15, 1.5, 14], "900 K": [0.014, 0.14, 1.4, 13]}, "conductivity_over_relaxation_time_by_axis_1e18_per_ohm_m_s": {"best conducting": {"300 K": [0.027, 0.27, 2.7, 26], "600 K": [0.025, 0.25, 2.5, 24], "900 K": [0.023, 0.23, 2.3, 22]}, "second": {"300 K": [0.018, 0.18, 1.8, 14], "600 K": [0.015, 0.15, 1.4, 13], "900 K": [0.013, 0.13, 1.2, 12]}, "third": {"300 K": [0.0053, 0.053, 0.51, 4.8], "600 K": [0.0052, 0.052, 0.52, 5.5], "900 K": [0.0056, 0.056, 0.56, 5.8]}}, "undoped_seebeck_coefficient_microvolt_per_K": {"900 K": -431}, "undoped_seebeck_coefficient_with_scattering_by_density_of_states_microvolt_per_K": {"900 K": -379}, "undoped_seebeck_coefficient_by_axis_microvolt_per_K": {"best conducting": {"900 K": -874}, "second": {"900 K": 131}, "third": {"900 K": -547}}, "undoped_conductivity_over_relaxation_time_1e18_per_ohm_m_s": {"900 K": 4.5e-05}, "undoped_conductivity_over_relaxation_time_by_axis_1e18_per_ohm_m_s": {"best conducting": {"900 K": 6e-05}, "second": {"900 K": 5.2e-05}, "third": {"900 K": 2.4e-05}}, "undoped_carriers_of_each_sign_per_cm3": {"900 K": 2200000000000000.0}, "fermi_level_above_the_conduction_band_bottom_eV": {"300 K": [-0.13, -0.07, -0.01, 0.08], "600 K": [-0.32, -0.21, -0.08, 0.06], "900 K": [-0.53, -0.35, -0.17, 0.03]}, "conductivity_mass_in_electron_masses": {"300 K": [1.7, 1.7, 1.7, 1.9], "600 K": [1.9, 1.9, 1.9, 2.0], "900 K": [2.1, 2.1, 2.1, 2.2]}, "seebeck_mass_in_electron_masses": {"300 K": [3.9, 3.9, 3.9, 3.6], "600 K": [3.5, 3.5, 3.4, 3.2], "900 K": [3.0, 3.0, 3.0, 2.8]}, "highest_power_factor_over_relaxation_time_1e10_W_per_m_K2_s": {"300 K": 17, "600 K": 34, "900 K": 44}, "doping_at_that_power_factor_per_cm3": {"300 K": 4e+20, "600 K": 8e+20, "900 K": 1e+21}, "seebeck_coefficient_at_that_power_factor_microvolt_per_K": {"300 K": -162, "600 K": -171, "900 K": -185}, "gap_of_these_bands_eV": 2.04}, "ground_state": {"method": "r²SCAN+rVV10", "program": "dft", "energy_above_hull_meV_per_atom": 0, "magnetic_order": "none"}, "notes_on_the_results": {"notes": ["The bands have a gap of 2.04 eV, against a gap of 2.04 eV without spin–orbit coupling.", "Within 0.3 eV of their bottom, the conduction bands have minima at the zone-boundary point k = (0.5, 0.5, −0.5) (2 valleys), at the zone-boundary point k = (1, 0, 0) (one valley, 0.02 eV higher), at a point near k = (0.82, 0.44, 0.17) (4 valleys, 0.08 eV higher), at a point near k = (1, 0.43, 0) (2 valleys, 0.17 eV higher) and further off at other points. Here k is in the reciprocal axes of the conventional cell. Valleys with a barrier of under 15 meV between them count as one. Where two bands cross, the interpolation can make the crossing look like a valley.", "The sums count the calculated bands' states within 1.2 eV of the band edges, with BoltzTraP2's limit on the Fermi function's argument (fd._FD_XMAX) set to 60. For the second set, our script finds the mean squared velocity at each energy in bins of 0.005 meV, on up to eight randomly shifted k-meshes.", "BoltzTraP2 interpolated the bands from 1,215 k-points that symmetry leaves distinct, and misses further points near the edges by about 1 meV. The crystal's lattice planes lie up to 10.7 Å apart, so each k-point near a band edge was put on a line of 16 across the zone, at right angles to those planes. As a check, the sums were repeated with lines of half as many, and with a Fourier series that is smoother from one line to the next, each time with other random shifts. That changes the given tables of Seebeck coefficients and conductivities by 4% or less, with a coefficient's size taken as at least 86 μV/K and at most 500.", "The undoped values hang on the gap, and the coefficient above all on the assumption that electrons and holes have the same relaxation time. At 900 K they hold only for a perfect crystal, since a real one's defects can outnumber so few carriers. At 300 and 600 K so few carriers cross the gap that they aren't given.", "The highest power factor is sought among the dopings of 10¹⁷ to 10²¹ per cm³ that give the coefficient the carriers' own sign, and leave the Fermi level within 0.5 eV of the gap. At 900 K it is still rising at one of those limits."]}, "run_times": {"this_property": ["r²SCAN single point (15 atoms, 30 k-points): 10 s on 4 vCPUs (AMD EPYC).", "r²SCAN single point (15 atoms, 108 k-points): 9 s on 16 vCPUs (AMD EPYC).", "r²SCAN single point with band energies, 2 runs (15 atoms, 30 k-points): 9 s (bands at 44 k-points) and 12 s (bands at 63 k-points) on 16 vCPUs (AMD EPYC).", "r²SCAN single point with band energies (15 atoms, 30 k-points, bands at 10 k-points): 14 s on 4 vCPUs (AMD EPYC).", "r²SCAN+SOC single point with band energies, 3 runs (15 atoms, 30 k-points): from 30 s (bands at 35 k-points) to 93 s (bands at 188 k-points) on 16 vCPUs (AMD EPYC), summing to 2.7 min.", "r²SCAN+SOC single point with band energies, 4 runs (15 atoms, 30 k-points): from 81 s to 7.6 min (both of those: bands at 243 k-points) on 16 vCPUs (Intel Xeon), summing to 15 min.", "BoltzTraP2, band interpolation and Boltzmann transport, 3 runs (15 atoms, 21 bands): from 18 s (616 irreducible k-points) to 31 s (1,215 irreducible k-points) on 4 vCPUs (AMD EPYC), summing to 77 s.", "BoltzTraP2, band interpolation and search for valleys (15 atoms, 21 bands, 250 irreducible k-points): 3 s on 4 vCPUs (Intel Xeon).", "Together these used 4.9 vCPU-hours."]}}